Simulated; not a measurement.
{"formula": "LaMn2SiC", "space_group": "Cmcm", "property": "a calculation that gave no result", "of": {"calculation": "magnetocrystalline anisotropy", "settings": {"functional": "r2SCAN", "self-consistent": false}}, "method": {"name": "magnetocrystalline anisotropy, for the crystal as relaxed in r²SCAN", "program": "dft"}, "notes": ["The remaining notes are on the crystal's structure and ground state.", "r²SCAN can give a metal moments that are too large, or that the real one lacks, and can choose the wrong order."], "structure": {"cell": {"a": 3.978, "b": 11.109, "c": 7.24}, "sites": [["La", "4c", 0, 0.4528, 0.25], ["Mn", "8f", 0, 0.1665, 0.0612], ["Si", "4c", 0, 0.7329, 0.25], ["C", "4a", 0, 0, 0]], "relaxed_in": "r²SCAN", "starting_structure": "a calculated one from the Alexandria database"}, "ground_state": {"method": "r²SCAN", "program": "dft", "energy_above_hull_meV_per_atom": 41, "magnetic_order": "antiferromagnetic"}, "notes_on_the_results": {"notes": ["The anisotropy is not settled, since spin–orbit coupling cants the spins or mixes the levels too strongly for second variation to hold. Second variation gives K = 54.22 MJ/m³, which isn't given as a value. Spin–orbit coupling is added to the collinear state by second variation. In r²SCAN the spin moments within atomic spheres are Mn ±2.59, C ±0.31 μB. The magnetic atoms are taken to be those of Mn. The finest k-mesh has 1,440 points, with 176 empty bands and a smearing of 0.1 eV."]}, "run_times": {"this_calculation": ["r²SCAN single point with force-theorem magnetic anisotropy, 2 runs (20 atoms, 180 k-points, spin-polarised): 64 s and 3.8 min (1,440-point k-mesh for the non-self-consistent bands) on 16 vCPUs (AMD EPYC).", "pymatgen, Ewald sums of magnetic dipoles: 1 s on 4 vCPUs (Intel Xeon).", "Together these used 78 vCPU-minutes."]}}